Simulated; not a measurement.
{"formula": "C15H18ClIN2O2Pt", "space_group": "P-1", "property": "electric field gradients and quadrupole couplings", "method": {"name": "r²SCAN+rVV10", "program": "dft", "known_error": "In our tests on 74 crystals, 83 quadrupole couplings of various elements lay typically 10% from the measured ones, and within 25% four times in five, though small ones can be far off."}, "notes": ["The gradients are for atoms at rest. Vzz is the tensor's principal value of largest size. A coupling is the size of eQVzz/h, for the isotope's tabulated quadrupole moment Q (Stone, IAEA, INDC(NDS)-0833, 2021). A site's number counts its element's sites in the structure's order.", "Spin–orbit coupling is left out, which can move the gradients at and beside Pt and I. In our tests it moved some heavy elements' by next to nothing, and Bi's in Bi₂Se₃ by over half.", "Our tests had no ²H, and no ¹⁴N in a molecule. Where water or a CH₃, NH₃ or NH₄ group turns, a measured coupling is an average, and can be far smaller.", "The remaining notes are on the crystal's structure and ground state.", "In a crystal of molecules, the gap in r²SCAN+rVV10 was typically 35 to 45% narrower than by G₀W₀ in our tests.", "With spin–orbit coupling a gap in r²SCAN+rVV10 is usually too narrow, so it needn't be nearer the real one than the gap without."], "caution": "Some of these results are doubtful; see the notes after them.", "values": {"sites": {"N1": {"Vzz_1e21_V_per_m2": -2.44, "asymmetry": 0.57, "isotope": "14N", "quadrupole_coupling_size_MHz": 1.21, "highest_NQR_line_MHz": 1.08}, "N2": {"Vzz_1e21_V_per_m2": -5.35, "asymmetry": 0.04, "isotope": "14N", "quadrupole_coupling_size_MHz": 2.64, "highest_NQR_line_MHz": 2.01}, "H1": {"Vzz_1e21_V_per_m2": 2.84, "asymmetry": 0.0, "isotope": "2H", "quadrupole_coupling_size_MHz": 0.196, "highest_NQR_line_MHz": 0.147}, "H2": {"Vzz_1e21_V_per_m2": 2.8, "asymmetry": 0.06, "isotope": "2H", "quadrupole_coupling_size_MHz": 0.194, "highest_NQR_line_MHz": 0.148}, "H3": {"Vzz_1e21_V_per_m2": 2.76, "asymmetry": 0.07, "isotope": "2H", "quadrupole_coupling_size_MHz": 0.191, "highest_NQR_line_MHz": 0.146}, "H4": {"Vzz_1e21_V_per_m2": 2.76, "asymmetry": 0.09, "isotope": "2H", "quadrupole_coupling_size_MHz": 0.191, "highest_NQR_line_MHz": 0.147}, "H5": {"Vzz_1e21_V_per_m2": 2.85, "asymmetry": 0.03, "isotope": "2H", "quadrupole_coupling_size_MHz": 0.197, "highest_NQR_line_MHz": 0.149}, "H6": {"Vzz_1e21_V_per_m2": 2.84, "asymmetry": 0.01, "isotope": "2H", "quadrupole_coupling_size_MHz": 0.196, "highest_NQR_line_MHz": 0.148}, "H7": {"Vzz_1e21_V_per_m2": 2.8, "asymmetry": 0.0, "isotope": "2H", "quadrupole_coupling_size_MHz": 0.194, "highest_NQR_line_MHz": 0.146}, "H8": {"Vzz_1e21_V_per_m2": 2.81, "asymmetry": 0.03, "isotope": "2H", "quadrupole_coupling_size_MHz": 0.194, "highest_NQR_line_MHz": 0.147}, "H9": {"Vzz_1e21_V_per_m2": 2.75, "asymmetry": 0.07, "isotope": "2H", "quadrupole_coupling_size_MHz": 0.19, "highest_NQR_line_MHz": 0.146}, "H10": {"Vzz_1e21_V_per_m2": 2.77, "asymmetry": 0.1, "isotope": "2H", "quadrupole_coupling_size_MHz": 0.191, "highest_NQR_line_MHz": 0.148}, "H11": {"Vzz_1e21_V_per_m2": 2.73, "asymmetry": 0.04, "isotope": "2H", "quadrupole_coupling_size_MHz": 0.189, "highest_NQR_line_MHz": 0.143}, "H12": {"Vzz_1e21_V_per_m2": 2.8, "asymmetry": 0.01, "isotope": "2H", "quadrupole_coupling_size_MHz": 0.194, "highest_NQR_line_MHz": 0.146}, "H13": {"Vzz_1e21_V_per_m2": 2.79, "asymmetry": 0.09, "isotope": "2H", "quadrupole_coupling_size_MHz": 0.193, "highest_NQR_line_MHz": 0.149}, "H14": {"Vzz_1e21_V_per_m2": 2.74, "asymmetry": 0.06, "isotope": "2H", "quadrupole_coupling_size_MHz": 0.189, "highest_NQR_line_MHz": 0.145}, "H15": {"Vzz_1e21_V_per_m2": 2.89, "asymmetry": 0.03, "isotope": "2H", "quadrupole_coupling_size_MHz": 0.2, "highest_NQR_line_MHz": 0.151}, "H16": {"Vzz_1e21_V_per_m2": 2.78, "asymmetry": 0.06, "isotope": "2H", "quadrupole_coupling_size_MHz": 0.192, "highest_NQR_line_MHz": 0.147}, "H17": {"Vzz_1e21_V_per_m2": 2.76, "asymmetry": 0.05, "isotope": "2H", "quadrupole_coupling_size_MHz": 0.191, "highest_NQR_line_MHz": 0.145}, "H18": {"Vzz_1e21_V_per_m2": 2.71, "asymmetry": 0.02, "isotope": "2H", "quadrupole_coupling_size_MHz": 0.187, "highest_NQR_line_MHz": 0.141}, "Pt": {"Vzz_1e21_V_per_m2": null}, "C1": {"Vzz_1e21_V_per_m2": -3.3, "asymmetry": 0.83}, "C2": {"Vzz_1e21_V_per_m2": 3.19, "asymmetry": 0.28}, "C3": {"Vzz_1e21_V_per_m2": 4.06, "asymmetry": 0.03}, "C4": {"Vzz_1e21_V_per_m2": -2.49, "asymmetry": 0.52}, "C5": {"Vzz_1e21_V_per_m2": 3.45, "asymmetry": 0.22}, "C6": {"Vzz_1e21_V_per_m2": 1.78, "asymmetry": 0.09}, "C7": {"Vzz_1e21_V_per_m2": 5.04, "asymmetry": 0.05}, "C8": {"Vzz_1e21_V_per_m2": -2.13, "asymmetry": 0.88}, "C9": {"Vzz_1e21_V_per_m2": 2.96, "asymmetry": 0.23}, "C10": {"Vzz_1e21_V_per_m2": -3.78, "asymmetry": 0.87}, "C11": {"Vzz_1e21_V_per_m2": 1.02, "asymmetry": 0.56}, "C12": {"Vzz_1e21_V_per_m2": 3.9, "asymmetry": 0.05}, "C13": {"Vzz_1e21_V_per_m2": 1.77, "asymmetry": 0.87}, "C14": {"Vzz_1e21_V_per_m2": 3.5, "asymmetry": 0.16}, "C15": {"Vzz_1e21_V_per_m2": 3.06, "asymmetry": 0.96}, "O1": {"Vzz_1e21_V_per_m2": -14.8, "asymmetry": 0.03, "isotope": "17O", "quadrupole_coupling_size_MHz": 9.18, "highest_NQR_line_MHz": 2.75}, "O2": {"Vzz_1e21_V_per_m2": 15.6, "asymmetry": 0.41, "isotope": "17O", "quadrupole_coupling_size_MHz": 9.64, "highest_NQR_line_MHz": 2.8}, "I": {"Vzz_1e21_V_per_m2": 51.1, "asymmetry": 0.08, "isotope": "127I", "quadrupole_coupling_size_MHz": 850, "highest_NQR_line_MHz": 255}, "Cl": {"Vzz_1e21_V_per_m2": 24.3, "asymmetry": 0.08, "Vzz_axis": "towards a neighbouring Pt", "isotope": "35Cl", "quadrupole_coupling_size_MHz": 48.0, "highest_NQR_line_MHz": 24.0}}}, "structure": {"cell": {"a": 7.983, "b": 9.213, "c": 11.928, "alpha": 86.25, "beta": 90.56, "gamma": 70.99}, "sites": [["N", "2i", 0.1064, 0.4215, 0.2435], ["N", "2i", 0.3718, 0.2715, 0.118], ["H", "2i", 0.04, 0.1527, 0.4072], ["H", "2i", 0.044, 0.5762, 0.616], ["H", "2i", 0.0606, 0.716, 0.0503], ["H", "2i", 0.1465, 0.7109, 0.4009], ["H", "2i", 0.1765, 0.1544, 0.8231], ["H", "2i", 0.2556, 0.0499, 0.4658], ["H", "2i", 0.1635, 0.2505, 0.481], ["H", "2i", 0.2372, 0.3091, 0.6557], ["H", "2i", 0.2193, 0.5825, 0.9344], ["H", "2i", 0.2572, 0.7764, 0.2885], ["H", "2i", 0.2849, 0.6955, 0.6278], ["H", "2i", 0.3006, 0.8526, 0.7002], ["H", "2i", 0.3568, 0.7344, 0.4257], ["H", "2i", 0.3591, 0.8444, 0.0952], ["H", "2i", 0.3914, 0.6626, 0.7612], ["H", "2i", 0.4257, 0.929, 0.9022], ["H", "2i", 0.4573, 0.4166, 0.8216], ["H", "2i", 0.4801, 0.198, 0.4497], ["Pt", "2i", 0.2801, 0.2055, 0.2765], ["C", "2i", 0.0251, 0.5094, 0.6896], ["C", "2i", 0.035, 0.6531, 0.1244], ["C", "2i", 0.0988, 0.2744, 0.8053], ["C", "2i", 0.1346, 0.4994, 0.1484], ["C", "2i", 0.132, 0.3579, 0.7123], ["C", "2i", 0.1715, 0.1592, 0.4253], ["C", "2i", 0.2742, 0.7025, 0.3654], ["C", "2i", 0.2732, 0.4135, 0.0758], ["C", "2i", 0.3013, 0.4694, 0.9687], ["C", "2i", 0.3636, 0.435, 0.4121], ["C", "2i", 0.3707, 0.734, 0.6825], ["C", "2i", 0.4339, 0.3768, 0.9057], ["C", "2i", 0.4579, 0.2786, 0.3756], ["C", "2i", 0.4637, 0.7681, 0.0489], ["C", "2i", 0.4993, 0.8167, 0.9421], ["O", "2i", 0.2913, 0.4614, 0.5015], ["O", "2i", 0.3638, 0.548, 0.335], ["I", "2i", 0.0543, 0.095, 0.1528], ["Cl", "2i", 0.4921, 0.9628, 0.2995]], "relaxed_in": "r²SCAN+rVV10", "starting_structure": "a measured one from the Crystallography Open Database"}, "ground_state": {"method": "r²SCAN+rVV10", "program": "dft", "energy_above_hull_meV_per_atom": 204, "magnetic_order": "none"}, "notes_on_the_results": {"notes": ["In 10²¹ V/m², Vzz comes out as −22.5 (asymmetry 0.10) at Pt. That isn't given as a value, since it's what is left of large parts that cancel, on which our codes have disagreed.", "By Löwdin's projections, Cl's p orbital along the axis of Vzz holds 1.57 electrons, and the two across it 1.96 each on average. These counts move charge from anions to cations, so they compare only between sites with like neighbours, and to about 0.03 electron. In our tests such counts followed large changes of a gradient, but not always those of about 10%.", "Where the asymmetry is near 1, Vzz's sign and axis say little.", "The remaining notes are on the crystal's structure and ground state.", "The ground state's band edges weren't searched for again with spin–orbit coupling, so its gap with that may be too wide."]}, "run_times": {"this_property": ["r²SCAN+rVV10 single point with electric field gradients (80 atoms, 48 k-points): 66 s on 16 vCPUs (Intel Xeon).", "r²SCAN+rVV10 single point (80 atoms, 48 k-points): 80 s on 16 vCPUs (Intel Xeon).", "Together these used 39 vCPU-minutes."]}}